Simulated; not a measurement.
{"formula": "TiIrZnAl", "space_group": "F-43m", "property": "Seebeck coefficient against doping and temperature", "of": {"carriers": "electrons"}, "method": {"name": "Boltzmann equation at a constant relaxation time, on HSE06's bands with spin–orbit coupling, as our own script fitted them to its levels and r²SCAN's", "program": "The DFT code and BoltzTraP2 26.3.1", "known_error": "In our tests on 16 doped crystals with gaps under 1 eV in r²SCAN, it missed 66 measured coefficients by 20 μV/K in the median, and nine in ten by under 70."}, "notes": ["BoltzTraP2 interpolated the bands from 157 k-points that symmetry leaves distinct, and misses further points near the edges by about 1 meV.", "In an intermetallic compound of a transition metal, HSE06 can make the gap far too wide.", "Each mass is that of one parabolic band with as many electrons and the same conductivity or Seebeck coefficient. Those are of the electrons alone, and count the undoped crystal's own among them.", "While one sign of carrier conducts, the coefficient depends on how the relaxation time changes with energy, and not on its length. The second set of values has scattering in proportion to the density of states, which in doped crystals missed measurements by more, nearly always falling short, and sometimes had the wrong sign.", "Doping only moves the Fermi level in the static crystal's bands, which is crude at 10²¹ per cm³. Phonon drag and polarons are left out, and whether the crystal can be so doped or so heated isn't calculated.", "The remaining notes are on the crystal's structure and ground state.", "In an intermetallic compound, boride, carbide or silicide of a transition metal, the gap in r²SCAN can be too wide as well as too narrow."], "caution": "Some of these results are doubtful; see the notes after them.", "structure": {"cell": {"a": 6.117}, "sites": [["Ti", "4a", 0, 0, 0], ["Ir", "4c", 0.25, 0.25, 0.25], ["Zn", "4d", 0.75, 0.75, 0.75], ["Al", "4b", 0.5, 0.5, 0.5]], "relaxed_in": "r²SCAN", "starting_structure": "a calculated one from the Alexandria database"}, "values": {"net_doping_per_cm3": [1e+18, 1e+19, 1e+20, 1e+21], "seebeck_coefficient_microvolt_per_K": {"300 K": [-633, -435, -242, -90], "600 K": [-540, -529, -335, -156], "900 K": [76, -250, -382, -201]}, "seebeck_coefficient_with_scattering_by_density_of_states_microvolt_per_K": {"300 K": [-581, -383, -195, -60], "600 K": [-432, -475, -284, -116], "900 K": [92, -195, -330, -156]}, "conductivity_over_relaxation_time_1e18_per_ohm_m_s": {"300 K": [0.021, 0.21, 2.1, 20], "600 K": [0.025, 0.21, 2.1, 21], "900 K": [0.31, 0.36, 2.1, 21]}, "undoped_seebeck_coefficient_microvolt_per_K": {"600 K": 167, "900 K": 118}, "undoped_seebeck_coefficient_with_scattering_by_density_of_states_microvolt_per_K": {"600 K": 268, "900 K": 127}, "undoped_conductivity_over_relaxation_time_1e18_per_ohm_m_s": {"600 K": 0.016, "900 K": 0.32}, "undoped_carriers_of_each_sign_per_cm3": {"600 K": 3.1e+17, "900 K": 6.2e+18}, "fermi_level_above_the_conduction_band_bottom_eV": {"300 K": [-0.12, -0.06, 0.0, 0.12], "600 K": [-0.3, -0.19, -0.06, 0.1], "900 K": [-0.36, -0.31, -0.15, 0.07]}, "conductivity_mass_in_electron_masses": {"300 K": [1.4, 1.4, 1.4, 1.4], "600 K": [1.4, 1.4, 1.4, 1.4], "900 K": [1.4, 1.4, 1.4, 1.4]}, "seebeck_mass_in_electron_masses": {"300 K": [2.9, 3.0, 3.0, 3.2], "600 K": [3.1, 3.1, 3.1, 3.2], "900 K": [3.2, 3.2, 3.2, 3.2]}, "highest_power_factor_over_relaxation_time_1e10_W_per_m_K2_s": {"300 K": 17, "600 K": 51, "900 K": 83}, "doping_at_that_power_factor_per_cm3": {"300 K": 8e+20, "600 K": 1e+21, "900 K": 1e+21}, "seebeck_coefficient_at_that_power_factor_microvolt_per_K": {"300 K": -103, "600 K": -156, "900 K": -201}, "gap_of_these_bands_eV": 0.71}, "ground_state": {"method": "r²SCAN", "program": "dft", "energy_above_hull_meV_per_atom": 0, "magnetic_order": "none"}, "notes_on_the_results": {"notes": ["The bands are r²SCAN's, corrected by a fit to HSE06's own levels at 58 k-points. Near the edges the fit misses a point that is left out of it by about 3 meV, on average.", "The bands have a gap of 0.71 eV, against a gap of 0.39 eV in r²SCAN with spin–orbit coupling.", "Within 0.3 eV of their bottom, the conduction bands have minima at X (3 valleys). Valleys with a barrier of under 15 meV between them count as one.", "The undoped crystal's own electrons and holes change the coefficient by 10 μV/K or more up to 10¹⁸ per cm³ at 600 K and up to 10¹⁹ at 900 K, and the second set's often at heavier doping and lower temperature too. Those values, of which some even have their sign reversed, hang on the gap, and on giving electrons and holes the same relaxation time.", "The undoped values hang on the gap, and the coefficient above all on the assumption that electrons and holes have the same relaxation time. At 300 K the gap is too wide for the sums to give them.", "The highest power factor is sought among the dopings of 10¹⁷ to 10²¹ per cm³ that give the coefficient the carriers' own sign, and leave the Fermi level within 0.5 eV of the gap. At 600 and 900 K it is still rising at one of those limits."]}, "run_times": {"this_property": ["r²SCAN+SOC single point with band energies, 6 runs (4 atoms, 7×7×7 k-mesh): from 10 s (bands at 10 k-points) to 35 s (bands at 137 k-points) on 4 vCPUs (Intel Xeon), summing to 93 s.", "Gaussian-process model of a hybrid's correction to the bands, 3 runs: 1 to 2 s each on 4 vCPUs (AMD EPYC), summing to 4 s.", "HSE06+SOC single point with band energies, 2 runs (4 atoms, 5×5×5 k-mesh, light settings): 60 s (bands at 20 k-points) and 77 s (bands at 28 k-points) on 16 vCPUs (Intel Xeon).", "BoltzTraP2, band interpolation and Boltzmann transport (4 atoms, 10 bands, 157 irreducible k-points): 14 s on 4 vCPUs (AMD EPYC).", "BoltzTraP2, band interpolation and search for valleys (4 atoms, 10 bands, 157 irreducible k-points): 6 s on 4 vCPUs (AMD EPYC).", "Together these used 44 vCPU-minutes."]}}